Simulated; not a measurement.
{"formula": "Ca2ZnGe2O7", "space_group": "P-42_1m", "property": "Seebeck coefficient against doping and temperature", "of": {"carriers": "electrons"}, "method": {"name": "Boltzmann equation at a constant relaxation time, on r²SCAN's bands with spin–orbit coupling", "program": "The DFT code and BoltzTraP2 26.3.1", "known_error": "In our only tests with gaps over 1 eV in r²SCAN, on three oxides and TiCoSb, whose gaps reach 2.2 eV, it fell short of all 14 measured coefficients, typically by a third."}, "notes": ["BoltzTraP2 interpolated the bands from 68 k-points that symmetry leaves distinct, and misses further points near the edges by about 2 meV.", "Each mass is that of one parabolic band with as many electrons and the same conductivity or Seebeck coefficient.", "The values without an axis are for grains of all orientations side by side.", "While one sign of carrier conducts, the coefficient depends on how the relaxation time changes with energy, and not on its length. The second set of values has scattering in proportion to the density of states, which in doped crystals missed measurements by more, nearly always falling short, and sometimes had the wrong sign.", "The highest power factor is sought among the dopings of 10¹⁷ to 10²¹ per cm³ that give the coefficient the carriers' own sign, and leave the Fermi level within 0.5 eV of the gap.", "Doping only moves the Fermi level in the static crystal's bands, which is crude at 10²¹ per cm³. Phonon drag and polarons are left out, and whether the crystal can be so doped or so heated isn't calculated.", "The remaining notes are on the crystal's structure and ground state.", "The gap in r²SCAN is typically 20 to 30% too narrow, by our tests."], "caution": "Some of these results are doubtful; see the notes after them.", "values": {"net_doping_per_cm3": [1e+18, 1e+19, 1e+20, 1e+21], "seebeck_coefficient_microvolt_per_K": {"300 K": [-382, -193, -58, null], "600 K": [-472, -277, -109, null], "900 K": [-526, -330, -150, null]}, "seebeck_coefficient_with_scattering_by_density_of_states_microvolt_per_K": {"300 K": [-332, -151, -34, null], "600 K": [-422, -229, -72, null], "900 K": [-474, -278, -105, null]}, "seebeck_coefficient_by_axis_microvolt_per_K": {"a": {"300 K": [-382, -194, -58, null], "600 K": [-472, -277, -109, null], "900 K": [-526, -330, -150, null]}, "c": {"300 K": [-381, -193, -59, null], "600 K": [-472, -277, -110, null], "900 K": [-526, -330, -150, null]}}, "conductivity_over_relaxation_time_1e18_per_ohm_m_s": {"300 K": [0.066, 0.65, 6.1, null], "600 K": [0.063, 0.63, 6.0, null], "900 K": [0.061, 0.61, 5.8, null]}, "conductivity_over_relaxation_time_by_axis_1e18_per_ohm_m_s": {"a": {"300 K": [0.066, 0.66, 6.2, null], "600 K": [0.064, 0.64, 6.0, null], "900 K": [0.061, 0.61, 5.8, null]}, "c": {"300 K": [0.065, 0.64, 6.0, null], "600 K": [0.062, 0.62, 5.9, null], "900 K": [0.06, 0.6, 5.7, null]}}, "fermi_level_above_the_conduction_band_bottom_eV": {"300 K": [-0.05, 0.02, 0.18, null], "600 K": [-0.15, -0.03, 0.16, null], "900 K": [-0.28, -0.1, 0.14, null]}, "conductivity_mass_in_electron_masses": {"300 K": [0.43, 0.43, 0.46, null], "600 K": [0.44, 0.45, 0.47, null], "900 K": [0.46, 0.46, 0.49, null]}, "seebeck_mass_in_electron_masses": {"300 K": [0.42, 0.42, 0.43, null], "600 K": [0.42, 0.42, 0.43, null], "900 K": [0.43, 0.43, 0.44, null]}, "highest_power_factor_over_relaxation_time_1e10_W_per_m_K2_s": {"300 K": 2.7, "600 K": 7.3, "900 K": 13}, "doping_at_that_power_factor_per_cm3": {"300 K": 2e+19, "600 K": 7e+19, "900 K": 1e+20}, "seebeck_coefficient_at_that_power_factor_microvolt_per_K": {"300 K": -131, "600 K": -135, "900 K": -135}, "gap_of_these_bands_eV": 3.68}, "structure": {"cell": {"a": 7.959, "c": 5.155}, "sites": [["Ca", "4e", 0.1661, 0.6661, 0.4917], ["Zn", "2a", 0, 0, 0], ["Ge", "4e", 0.3549, 0.8549, 0.0568], ["O", "2c", 0, 0.5, 0.7985], ["O", "4e", 0.3604, 0.8604, 0.7234], ["O", "8f", 0.0864, 0.1732, 0.7747]], "relaxed_in": "r²SCAN", "starting_structure": "a measured one from the Crystallography Open Database"}, "ground_state": {"method": "r²SCAN", "program": "dft", "energy_above_hull_meV_per_atom": 29, "magnetic_order": "none"}, "notes_on_the_results": {"notes": ["The bands have a gap of 3.68 eV, against a gap of 3.69 eV without spin–orbit coupling.", "Within 0.3 eV of their bottom, the conduction bands have minima at Γ (one valley).", "A null Seebeck coefficient at one doping is where the Fermi level would lie over 0.5 eV beyond the gap, which wasn't calculated."]}, "run_times": {"this_property": ["r²SCAN+SOC single point with band energies, 3 runs (24 atoms, 24 k-points): from 45 s (bands at 5 k-points) to 85 s (bands at 67 k-points) on 16 vCPUs (Intel Xeon), summing to 3.3 min.", "BoltzTraP2, band interpolation and Boltzmann transport (24 atoms, 34 bands, 68 irreducible k-points): 5 s on 4 vCPUs (AMD EPYC).", "BoltzTraP2, band interpolation and search for valleys (24 atoms, 34 bands, 68 irreducible k-points): 2 s on 4 vCPUs (AMD EPYC).", "Together these used 53 vCPU-minutes."]}}